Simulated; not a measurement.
{"formula": "BiIn2Te4", "space_group": "P4/nnc", "property": "Seebeck coefficient against doping and temperature", "of": {"carriers": "electrons"}, "method": {"name": "Boltzmann equation at a constant relaxation time, on HSE06's bands with spin–orbit coupling, as our own script fitted them to its levels and r²SCAN's", "program": "The DFT code and BoltzTraP2 26.3.1", "known_error": "In our tests on 16 doped crystals with gaps under 1 eV in r²SCAN, it missed 66 measured coefficients by 20 μV/K in the median, and nine in ten by under 70. Our checks add no k-points between the lines that a note describes, so a value can occasionally be off by several times what they show, above all where many bands cross near an edge, as in a supercell."}, "notes": ["Each mass is that of one parabolic band with as many electrons and the same conductivity or Seebeck coefficient. Those are of the electrons alone, and count the undoped crystal's own among them.", "The values without an axis are for grains of all orientations side by side.", "While one sign of carrier conducts, the coefficient depends on how the relaxation time changes with energy, and not on its length. The second set of values has scattering in proportion to the density of states, which in doped crystals missed measurements by more, nearly always falling short, and sometimes had the wrong sign.", "The highest power factor is sought among the dopings of 10¹⁷ to 10²¹ per cm³ that give the coefficient the carriers' own sign, and leave the Fermi level within 0.5 eV of the gap.", "Doping only moves the Fermi level in the static crystal's bands, which is crude at 10²¹ per cm³. Phonon drag and polarons are left out, and whether the crystal can be so doped or so heated isn't calculated.", "The remaining notes are on the crystal's structure and ground state.", "Without spin–orbit coupling, the gap in r²SCAN+rVV10 of a compound of Pb, Bi or Po can be far wider than the real one, as it is in PbTe and Bi₂Te₃.", "With spin–orbit coupling a gap in r²SCAN+rVV10 is usually too narrow, so it needn't be nearer the real one than the gap without."], "caution": "Some of these results are doubtful; see the notes after them.", "structure": {"origin_choice": 2, "cell": {"a": 8.384, "c": 14.371}, "sites": [["Bi", "4e", 0.25, 0.25, 0.1386], ["In", "4c", 0.25, 0.75, 0.75], ["In", "4d", 0.25, 0.75, 0], ["Te", "16k", 0.0588, 0.5751, 0.1258]], "relaxed_in": "r²SCAN+rVV10", "starting_structure": "a guess, made by putting other elements into another crystal's structure, and relaxing or resizing it with learned potentials"}, "values": {"net_doping_per_cm3": [1e+18, 1e+19, 1e+20, 1e+21], "seebeck_coefficient_microvolt_per_K": {"300 K": [-655, -456, -257, -58], "600 K": [-700, -502, -303, -102], "900 K": [-252, -518, -327, -124]}, "seebeck_coefficient_with_scattering_by_density_of_states_microvolt_per_K": {"300 K": [-658, -459, -262, -90], "600 K": [-729, -532, -334, -145], "900 K": [217, -554, -386, -198]}, "seebeck_coefficient_by_axis_microvolt_per_K": {"a": {"300 K": [-652, -454, -254, -54], "600 K": [-698, -500, -301, -100], "900 K": [-221, -512, -321, -115]}, "c": {"300 K": [-678, -479, -281, -88], "600 K": [-719, -520, -321, -115], "900 K": [-480, -559, -364, -174]}}, "conductivity_over_relaxation_time_1e18_per_ohm_m_s": {"300 K": [0.0084, 0.084, 0.8, 5.0], "600 K": [0.0054, 0.054, 0.52, 4.0], "900 K": [0.0064, 0.042, 0.41, 3.4]}, "conductivity_over_relaxation_time_by_axis_1e18_per_ohm_m_s": {"a": {"300 K": [0.011, 0.11, 1.1, 6.5], "600 K": [0.0071, 0.071, 0.69, 5.2], "900 K": [0.0085, 0.055, 0.53, 4.3]}, "c": {"300 K": [0.0027, 0.027, 0.26, 2.0], "600 K": [0.002, 0.02, 0.2, 1.7], "900 K": [0.0023, 0.018, 0.18, 1.6]}}, "undoped_seebeck_coefficient_microvolt_per_K": {"600 K": 765, "900 K": 527}, "undoped_seebeck_coefficient_with_scattering_by_density_of_states_microvolt_per_K": {"600 K": 964, "900 K": 632}, "undoped_seebeck_coefficient_by_axis_microvolt_per_K": {"a": {"600 K": 784, "900 K": 540}, "c": {"600 K": 500, "900 K": 366}}, "undoped_conductivity_over_relaxation_time_1e18_per_ohm_m_s": {"600 K": 0.00015, "900 K": 0.0085}, "undoped_conductivity_over_relaxation_time_by_axis_1e18_per_ohm_m_s": {"a": {"600 K": 0.00021, "900 K": 0.012}, "c": {"600 K": 3e-05, "900 K": 0.0019}}, "undoped_carriers_of_each_sign_per_cm3": {"600 K": 3700000000000000.0, "900 K": 2.8e+17}, "fermi_level_above_the_conduction_band_bottom_eV": {"300 K": [-0.16, -0.1, -0.04, 0.05], "600 K": [-0.35, -0.23, -0.11, 0.04], "900 K": [-0.55, -0.38, -0.2, 0.02]}, "conductivity_mass_in_electron_masses": {"300 K": [3.3, 3.4, 3.5, 5.7], "600 K": [5.2, 5.2, 5.4, 7.0], "900 K": [6.7, 6.7, 6.8, 8.3]}, "seebeck_mass_in_electron_masses": {"300 K": [3.5, 3.5, 3.3, 2.0], "600 K": [2.5, 2.5, 2.4, 1.8], "900 K": [2.0, 2.0, 2.0, 1.6]}, "highest_power_factor_over_relaxation_time_1e10_W_per_m_K2_s": {"300 K": 5.9, "600 K": 6.4, "900 K": 6.6}, "doping_at_that_power_factor_per_cm3": {"300 K": 2e+20, "600 K": 4e+20, "900 K": 4e+20}, "seebeck_coefficient_at_that_power_factor_microvolt_per_K": {"300 K": -200, "600 K": -193, "900 K": -196}, "gap_of_these_bands_eV": 1.17}, "ground_state": {"method": "r²SCAN+rVV10", "program": "dft", "energy_above_hull_meV_per_atom": 0, "magnetic_order": "none"}, "notes_on_the_results": {"notes": ["The bands are r²SCAN's, corrected by a fit to HSE06's own levels at 33 k-points. Near the edges the fit misses a point that is left out of it by about 2 meV, on average.", "The bands have a gap of 1.17 eV, against a gap of 0.97 eV in r²SCAN with spin–orbit coupling.", "The sums count the calculated bands' states within 1.2 eV of the band edges, with BoltzTraP2's limit on the Fermi function's argument (fd._FD_XMAX) set to 60. For the second set, our script finds the mean squared velocity at each energy in bins of 0.005 meV, on up to eight randomly shifted k-meshes.", "BoltzTraP2 interpolated the bands from 182 k-points that symmetry leaves distinct, and misses further points near the edges by about 1 meV. The crystal's lattice planes lie up to 14.4 Å apart, so each k-point near a band edge was put on a line of 12 across the zone, at right angles to those planes. As a check, the sums were repeated with lines of half as many, and with a Fourier series that is smoother from one line to the next, each time with other random shifts. That changes the given tables of Seebeck coefficients and conductivities by 3% or less, with a coefficient's size taken as at least 86 μV/K and at most 500.", "The undoped crystal's own electrons and holes change the coefficient by 10 μV/K or more up to 10¹⁸ per cm³ at 900 K, and the second set's often at heavier doping and lower temperature too. Those values hang on the gap, and on giving electrons and holes the same relaxation time.", "The undoped values hang on the gap, and the coefficient above all on the assumption that electrons and holes have the same relaxation time. At 600 K they hold only for a perfect crystal, since a real one's defects can outnumber so few carriers. At 300 K so few carriers cross the gap that they aren't given.", "The remaining notes are on the crystal's structure and ground state.", "The ground state's band edges weren't searched for again with spin–orbit coupling, so its gap with that may be too wide."]}, "run_times": {"this_property": ["r²SCAN single point (28 atoms, 8 k-points): 25 s on 4 vCPUs (AMD EPYC).", "r²SCAN single point (28 atoms, 75 k-points): 19 s on 16 vCPUs (AMD EPYC).", "r²SCAN single point with band energies, 4 runs (28 atoms, 8 k-points): from 20 s (bands at 12 k-points) to 42 s (bands at 46 k-points) on 16 vCPUs (AMD EPYC), summing to 1.9 min.", "r²SCAN+SOC single point with band energies, 6 runs (28 atoms, 8 k-points): from 15 s (bands at 3 k-points) to 4.7 min (bands at 29 k-points) on 16 vCPUs, summing to 17 min.", "Gaussian-process model of a hybrid's correction to the bands, 3 runs: 1 to 2 s each on 4 vCPUs (AMD EPYC), summing to 5 s.", "HSE06+SOC single point with band energies, 5 runs (28 atoms, 4 k-points, bands at 6 k-points, light settings): 5.6 to 7.3 min each on 32 vCPUs (Intel Xeon), summing to 32 min.", "r²SCAN+SOC single point with band energies, 3 runs (28 atoms, 8 k-points): from 1.9 min to 7.1 min (both of those: bands at 28 k-points) on 16 vCPUs (Intel Xeon), summing to 12 min.", "BoltzTraP2, band interpolation and Boltzmann transport, 3 runs (28 atoms, 21 bands): from 7 s to 9 s (both of those: 182 irreducible k-points) on 4 vCPUs (AMD EPYC), summing to 25 s.", "Together these used 25 vCPU-hours."]}}